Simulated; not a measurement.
{"formula": "SrMnRhGe2", "space_group": "I-4m2", "property": "surface energy and work function", "of": {"face": "(1 0 3)", "terminations": ["Rh, with Ge at 0.36 Å beneath it as cut", "Mn, with Ge at 0.37 Å beneath it as cut"]}, "method": {"name": "r²SCAN on a slab", "program": "dft", "known_error": "In our r²SCAN tests on four faces of Fe and Ni, work functions were 0.25 to 1.0 eV too low, and Fe's mean surface energy matched measurement; other magnets' are untested."}, "notes": ["The slab was started in the crystal's magnetic order, and no other was tried at the face.", "The surface stress is rough: in our test on one face of a metal, it went from 0.8 to 1.9 N/m with the mesh and the thickness.", "The moments are sizes, for each element's outermost atoms, however deep those lie. Each is within a sphere whose radius is about 0.4 of its atom's shortest bond, so a change in that bond at the face changes the value by that alone.", "The cut breaks 11.5 Sr–Ge (3.26 to 3.27 Å), 8.6 Sr–Mn (3.46 to 3.47 Å), 8.6 Sr–Rh (3.47 Å), 5.7 Mn–Rh (2.95 Å), 2.9 Ge–Ge (2.82 Å), 2.9 Mn–Ge (2.51 Å) and 2.9 Rh–Ge (2.49 Å) bonds per nm², for the two new faces together.", "The slab's two sides differ, so its energy and stress are their means, and any pair of numbers is in the order of the terminations.", "The slab is bare and stoichiometric. A learned potential (PET-OMat) chose its cut and starting positions, from which r²SCAN relaxed it, with its middle held. A reconstruction may have been missed, and no other thickness was tried.", "The remaining notes are on the crystal's structure and ground state.", "r²SCAN can give a metal moments that are too large, or that the real one lacks, and can choose the wrong order."], "caution": "The crystal's structure or ground state is in some doubt; see the notes after the results.", "values": {"mean_surface_energy_J_per_m2": 1.0, "work_function_eV": [3.86, 3.39], "mean_tensile_surface_stress_averaged_over_directions_N_per_m": 0.1, "outer_atoms_move_out_from_slab_middle_A": [{"Rh": -0.41}, {"Mn": -0.23}], "moment_within_spheres_of_topmost_atoms_μB": [{"Mn": 3.48}, {"Mn": 3.74}], "their_moment_within_spheres_in_the_crystal_μB": [{"Mn": 3.49}, {"Mn": 3.5}]}, "structure": {"cell": {"a": 4.173, "c": 11.057}, "sites": [["Sr", "2a", 0, 0, 0], ["Mn", "2c", 0, 0.5, 0.25], ["Rh", "2d", 0, 0.5, 0.75], ["Ge", "4e", 0, 0, 0.374]], "relaxed_in": "r²SCAN", "starting_structure": "a calculated one from the Alexandria database", "slab": {"atoms": 40, "thickness_A": 11.1, "surface_cell": {"a": 4.17, "b": 16.71, "gamma": 90.0}}}, "ground_state": {"method": "r²SCAN", "program": "dft", "energy_above_hull_meV_per_atom": 53, "magnetic_order": "antiferromagnetic"}, "notes_on_the_results": {"notes": ["Another cut of this face gives 1.02 J/m², as the mean of its two sides.", "The remaining notes are on the crystal's structure and ground state.", "In its magnetic order, a distortion shifts atoms by up to 0.03 Å, which is averaged out in the structure that is given."]}, "run_times": {"this_property": ["The learned potential PET-OMat, first guess at the structure, which DFT may not use (20 atoms): 8 s on 4 vCPUs (Intel Xeon).", "The learned potential PET-OMat, screening and relaxations of candidate slabs, 4 runs: from 41 s (at most 100 atoms, 1 face) to 1.8 min (at most 96 atoms, 8 faces) on 16 vCPUs, summing to 4.7 min.", "r²SCAN relaxation in a fixed cell, 6 runs (spin-polarised, cell with vacuum, 5 steps): from 59 s (20 atoms, 81 k-points) to 2.7 min (40 atoms, 27 k-points) on 16 vCPUs, summing to 9.3 min.", "r²SCAN single point, 9 runs (spin-polarised): from 66 s (20 atoms, 169 k-points, cell with vacuum) to 4.7 min (40 atoms, 52 k-points, cell with vacuum) on 16 vCPUs, summing to 25 min.", "Together these used 10 vCPU-hours.", "These runs were for 6 cuts of its faces together."]}}